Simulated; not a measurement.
{"formula": "Ni12Zn3Al", "space_group": "P4/mmm", "property": "relaxed structure and formation energy", "method": {"name": "r²SCAN", "program": "dft", "known_error": "On magnetic metals in our tests, it missed measured formation enthalpies by 0.08 eV per atom and volumes by 2% on average. Its competing phases and elements may have used any of our builds. Put on one zero, their energies agreed within 0.13 meV per atom in nine of ten, but about one magnetic run in fifty ended in another state."}, "notes": ["A learned potential took the relaxation's first steps, and DFT finished it. No distortion of lower symmetry was looked for, except any that an order of spins or orbitals brings, so the crystal may be unstable against one.", "The hull is built from a list of measured and predicted phases of these elements, in the same method. Most of those were relaxed by a learned potential and then loosely by DFT, which in a few left the potential's cell as it was.", "In our tests the cohesive energies of 22 transition metals missed by 0.4 eV per atom on average, and a compound carries its elements' errors in proportion.", "The states at the Fermi level are averaged over about 0.1 eV.", "A label such as Ni1 counts that element's sites, in the structure's order.", "The formation energy is relative to ferromagnetic fcc Ni, hcp Zn and fcc Al.", "Our list of phases has no other structure of this formula, so none was compared.", "r²SCAN can give a metal moments that are too large, or that the real one lacks, and can choose the wrong order."], "structure": {"cell": {"a": 3.531, "c": 14.127}, "sites": [["Ni", "1a", 0, 0, 0], ["Ni", "1b", 0, 0, 0.5], ["Ni", "2g", 0, 0, 0.2504], ["Ni", "4i", 0, 0.5, 0.1251], ["Ni", "4i", 0, 0.5, 0.3756], ["Zn", "1c", 0.5, 0.5, 0], ["Zn", "2h", 0.5, 0.5, 0.2499], ["Al", "1d", 0.5, 0.5, 0.5]], "relaxed_in": "r²SCAN", "before_relaxation": {"source": "a calculated one from the Alexandria database", "space_group": "P4/mmm", "cell": {"a": 3.572, "c": 14.317}, "sites": [["Ni", "1a", 0, 0, 0], ["Ni", "1b", 0, 0, 0.5], ["Ni", "2g", 0, 0, 0.2506], ["Ni", "4i", 0, 0.5, 0.1251], ["Ni", "4i", 0, 0.5, 0.376], ["Zn", "1c", 0.5, 0.5, 0], ["Zn", "2h", 0.5, 0.5, 0.2502], ["Al", "1d", 0.5, 0.5, 0.5]]}}, "values": {"formation_energy_eV_per_atom": -0.184, "energy_above_hull_meV_per_atom": 17, "cohesive_energy_eV_per_atom": 4.17, "band_gap_eV": 0.0, "states_at_fermi_level_per_eV_per_atom": 0.63, "unenhanced_sommerfeld_coefficient_mJ_per_K2_per_mol_of_atoms": 1.48, "density_g_per_cm3": 8.75, "volume_Å3_per_atom": 11.01, "magnetic_order": "ferromagnetic", "kind_of_order_is_decided_in_this_method": true, "net_moment_μB_per_formula_unit": 5.3, "dimensions_of_bonding": 3, "is_polar": false, "nearest_neighbours_Å": {"Ni–Al": 2.49, "Ni–Ni": 2.49, "Ni–Zn": 2.5}, "neighbours": {"Ni1, Ni3 and Ni4": "4 Zn at 2.50 Å and 8 Ni at 2.50 Å [cuboctahedron]", "Ni2": "8 Ni at 2.49 Å and 4 Al at 2.50 Å [cuboctahedron]", "Ni5": "8 Ni (2 at 2.49 and 6 at 2.50 Å), 2 Al at 2.49 Å and 2 Zn at 2.50 Å [cuboctahedron]", "Zn1 and Zn2": "12 Ni at 2.50 Å [cuboctahedron]", "Al": "12 Ni (8 at 2.49 and 4 at 2.50 Å) [cuboctahedron]"}, "shortest_distances_of_other_pairs_Å": {"Zn–Zn": 3.53, "Al–Al": 3.53, "Zn–Al": 3.53}, "lowest_mixture_of_other_formulas": [{"formula": "NiZn", "space_group": "P4/mmm", "share_of_atoms": 0.375, "formation_energy_eV_per_atom": -0.254, "structure_is_from": "the Materials Project"}, {"formula": "Ni", "share_of_atoms": 0.375}, {"formula": "Ni3Al", "space_group": "Pm-3m", "share_of_atoms": 0.25, "formation_energy_eV_per_atom": -0.424, "structure_is_from": "the Materials Project"}], "energy_above_that_mixture_meV_per_atom": 17}, "notes_on_the_results": {"notes": ["The relaxed crystal is itself among the listed phases, one from Alexandria."]}, "run_times": {"relaxation_and_ground_state": ["The learned potential PET-OMat, first guess at the structure, which DFT may not use (16 atoms): 9 s on 4 vCPUs (AMD EPYC).", "r²SCAN single point, 15 runs (16 atoms): from 9 s (50 k-points, spin-polarised) to 1.7 min (256 k-points, spin-polarised, light settings) on 4 vCPUs (AMD EPYC), summing to 10 min.", "r²SCAN single point, 18 runs (spin-polarised): from 21 s (16 atoms, 256 k-points, light settings) to 64 s (32 atoms, 128 k-points, light settings) on 16 vCPUs, summing to 12 min.", "r²SCAN relaxation, 2 runs (16 atoms, spin-polarised): 23 s (256 k-points, 6 steps) and 68 s (1,176 k-points, 4 steps) on 16 vCPUs (AMD EPYC).", "r²SCAN single point (16 atoms, 256 k-points, spin-polarised, light settings): 2.4 min on 4 vCPUs (AMD EPYC).", "r²SCAN single point with band energies (16 atoms, 1,176 k-points, bands at 141 k-points, spin-polarised): 69 s on 16 vCPUs (AMD EPYC).", "Together these used 4.9 vCPU-hours."]}}